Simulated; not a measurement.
{"formula": "BaMgS2", "space_group": "Pnma", "property": "dielectric response", "method": {"name": "r²SCAN perturbation theory for the field, and r²SCAN+rVV10 finite displacements for the vibrations, at 0 K", "program": "dft", "known_error": "In our tests against measurements, in r²SCAN, electronic permittivities of main-group and closed-shell compounds were typically 4% too high (65 crystals), and static ones under 20 were 4% off (85, mostly measured at room temperature)."}, "notes": ["The indices and the reflectance, at normal incidence, hold well below the gap and above the vibrations, and the polarisability is by Clausius and Mossotti's relation. A single permittivity is a mean over directions, and the single index and the reflectance follow from the mean electronic permittivity. The principal indices are listed lowest first, and the birefringence is their spread.", "Tensors have x along a and y in the plane of a and b, and a Born tensor is that of the atom at its site's listed position, with a row for each direction of the field. An element's sites are numbered in the structure's order.", "The listed frequencies are harmonic, at Γ and transverse, with each degenerate set given once. Stability away from Γ wasn't calculated.", "The remaining notes are on the crystal's structure and ground state.", "The gap in r²SCAN+rVV10 is typically 20 to 30% too narrow, by our tests."], "values": {"static_permittivity": 11.1, "electronic_permittivity": 4.4, "ionic_permittivity": 6.65, "refractive_index": 2.1, "principal_refractive_indices": [2.085, 2.104, 2.106], "birefringence": 0.022, "reflectance_below_the_gap": 0.126, "electronic_polarisability_Å3_per_formula_unit": 13.2, "static_permittivity_tensor": [[13.5, 0, 0], [0, 9.71, 0], [0, 0, 10.0]], "electronic_permittivity_tensor": [[4.35, 0, 0], [0, 4.44, 0], [0, 0, 4.43]], "born_charges_e": [{"site": "Ba", "mean": 2.59, "tensor": [[2.45, 0, 0.06], [0, 2.67, 0], [0.05, 0, 2.66]]}, {"site": "Mg", "mean": 1.94, "tensor": [[1.88, 0, -0.09], [0, 1.95, 0], [-0.07, 0, 2.0]]}, {"site": "S1", "mean": -2.28, "tensor": [[-2.55, 0, -0.08], [0, -2.0, 0], [-0.07, 0, -2.28]]}, {"site": "S2", "mean": -2.26, "tensor": [[-1.79, 0, -0.06], [0, -2.62, 0], [-0.06, 0, -2.37]]}], "infrared_active_frequencies_cm-1": [82, 82, 95, 96, 120, 140, 147, 165, 172, 211, 236, 258, 292, 329, 335, 381, 403], "permittivity_that_each_adds": [1.77, 0.0, 0.06, 0.04, 0.34, 1.04, 0.06, 0.88, 0.82, 0.0, 0.27, 0.29, 0.04, 0.53, 0.21, 0.11, 0.18], "other_optical_frequencies_cm-1": [28, 61, 74, 77, 80, 87, 89, 92, 115, 124, 126, 133, 143, 145, 146, 162, 166, 181, 199, 230, 280, 296, 327, 331, 333, 334, 370, 426], "highest_polar_longitudinal_frequency_cm-1": 436}, "structure": {"cell": {"a": 7.192, "b": 4.126, "c": 14.019}, "sites": [["Ba", "4c", 0.1885, 0.25, 0.1308], ["Mg", "4c", 0.2917, 0.25, 0.8666], ["S", "4c", 0.0515, 0.25, 0.7421], ["S", "4c", 0.2543, 0.25, 0.4584]], "relaxed_in": "r²SCAN+rVV10", "starting_structure": "a calculated one from the Open Quantum Materials Database"}, "ground_state": {"method": "r²SCAN+rVV10", "program": "dft", "energy_above_hull_meV_per_atom": 19, "magnetic_order": "none"}, "notes_on_the_results": {"notes": ["Of the 6.65 that the ions add to the mean permittivity, 1.77 comes from the vibration at 82 cm⁻¹ (kinetic energy 73% S and 23% Ba), 1.04 from that at 140 cm⁻¹ (45% S, 38% Ba and 17% Mg) and 0.88 from that at 165 cm⁻¹ (88% S). The polar vibrations' mean frequency, weighted by what each adds and taken over inverse squares, is 124 cm⁻¹.", "The lowest optical vibration's kinetic energy is 71% Ba, 17% S and 11% Mg, and the highest one's 52% S and 48% Mg.", "The structure's symmetry forbids piezoelectricity."]}, "run_times": {"this_property": ["r²SCAN+rVV10 finite-difference Γ-point phonons with their ground state (16 atoms, 48 k-points): 2.0 min on 16 vCPUs (Intel Xeon).", "r²SCAN DFPT permittivity and Born charges with their ground state (16 atoms, 48 k-points, further k-points of its own for the field's response): 2.1 min on 16 vCPUs (Intel Xeon).", "Together these used 67 vCPU-minutes."]}}